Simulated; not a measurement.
{"formula": "Pr2CuO4", "space_group": "I4/mmm", "property": "altermagnetism and spin splitting", "method": {"name": "r²SCAN+U (U = 3 eV on Cu)", "program": "our DFT code", "known_error": "Its classing of a given order agreed with a second analysis for all 137 antiferromagnets in our tests, so it is as sure as the calculated order and structure."}, "notes": ["In the calculated order, spins are opposed in all of the Cu–Cu pairs at 3.98 Å and in none at 5.63 Å. The real crystal's pattern can be another.", "The class leaves out the moments of the 4f electrons that are held in the core, and so holds only while those have no order of their own.", "The remaining notes are on the crystal's structure and ground state.", "Pr is calculated as trivalent, with its 4f electrons held in the core, so their moment and levels are left out. Its PAW file is pslibrary's, regenerated with an added f projector that was set by agreement with VASP.", "Pr's filled 4f level can really lie above the anions' bands, and narrow the gap greatly.", "In our tests on ten oxides and oxychlorides of divalent Cu, the gap in r²SCAN with a U missed measured ones by 0.4 eV on average, and was from 1.0 too narrow to 0.4 too wide.", "r²SCAN+U can choose the wrong magnetic order, or give one to a crystal that really has none."], "caution": "The crystal's structure or ground state is in some doubt; see the notes after the results.", "structure": {"cell": {"a": 3.984, "c": 12.405}, "sites": [["Pr", "4e", 0, 0, 0.3514], ["Cu", "2a", 0, 0, 0], ["O", "4c", 0, 0.5, 0], ["O", "4d", 0, 0.5, 0.25]], "relaxed_in": "r²SCAN+U (U = 3 eV on Cu)", "starting_structure": "a measured one from the Crystallography Open Database"}, "values": {"is_altermagnet_without_4f_moments": false, "largest_spin_moment_within_a_sphere_without_4f_moments_μB": 0.56}, "ground_state": {"method": "r²SCAN+U", "program": "our DFT code", "energy_above_hull_meV_per_atom": 0, "magnetic_order_without_4f_moments": "antiferromagnetic"}, "notes_on_the_results": {"notes": ["It isn't an altermagnet, since a translation takes one spin's atoms to the other's, which makes the two spins' bands the same at every k-point. None of the orders that were searched is one.", "The remaining notes are on the crystal's structure and ground state.", "Learned potentials relaxed some other structures of this formula and put them higher, and DFT didn't calculate them, so one may still be lower."]}}